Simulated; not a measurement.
{"formula": "TiAl12", "space_group": "Im-3", "property": "electric field gradients and quadrupole couplings", "method": {"name": "r²SCAN", "program": "dft", "known_error": "In our tests on 74 crystals, 83 quadrupole couplings of various elements lay typically 10% from the measured ones, and within 25% four times in five, though small ones can be far off."}, "notes": ["The gradients are for atoms at rest. Vzz is the tensor's principal value of largest size. A coupling is the size of eQVzz/h, for the isotope's tabulated quadrupole moment Q (Stone, IAEA, INDC(NDS)-0833, 2021)."], "values": {"sites": {"Ti": {"Vzz_1e21_V_per_m2": 0.0}, "Al": {"Vzz_1e21_V_per_m2": -1.71, "asymmetry": 0.47, "Vzz_axis": "along ⟨110⟩ (towards a neighbouring Ti)", "isotope": "27Al", "quadrupole_coupling_size_MHz": 6.07, "highest_NQR_line_MHz": 1.75}}}, "structure": {"cell": {"a": 7.599}, "sites": [["Ti", "2a", 0, 0, 0], ["Al", "24g", 0, 0.1876, 0.3077]], "relaxed_in": "r²SCAN", "starting_structure": "a calculated one, made by putting other elements into a structure from the Materials Project or the Crystallography Open Database and relaxing it with the learned potential PET-OMat"}, "ground_state": {"method": "r²SCAN", "program": "dft", "energy_above_hull_meV_per_atom": 80, "magnetic_order": "none"}, "notes_on_the_results": {"notes": ["By Löwdin's projections, Al's p orbital along the axis of Vzz holds 0.76 electrons, and the two across it 0.66 each on average. These counts move charge from anions to cations, so they compare only between sites with like neighbours, and to about 0.03 electron. In our tests an imbalance of under 0.2 electron followed the gradient poorly."]}, "run_times": {"this_property": ["r²SCAN single point with electric field gradients (13 atoms, 864 k-points): 5 s on 16 vCPUs (AMD EPYC).", "r²SCAN single point with electric field gradients (13 atoms, 8×8×8 k-mesh): 6 s on 4 vCPUs (AMD EPYC).", "r²SCAN single point (13 atoms, 8×8×8 k-mesh): 8 s on 4 vCPUs (AMD EPYC).", "Together these used 2.3 vCPU-minutes."]}}